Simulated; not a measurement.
{"formula": "C24H30Dy2O18P6", "space_group": "P-1", "property": "band gap", "method": {"name": "HSE06, without phonons or spin–orbit coupling", "program": "our DFT code", "known_error": "In our tests on crystals other than halides to which it gave 4 to 6 eV, HSE06 missed 14 measured band gaps by 0.4 eV on average, nearly always too narrow, and 28 edges of absorption by as much, either way."}, "notes": ["Real 4f levels can lie within the gap, and absorb light below it.", "Coordinates of k are in the reciprocal axes of the conventional cell.", "The remaining notes are on the crystal's structure and ground state.", "Dy is calculated as trivalent, with its 4f electrons held in the core, so their moment and levels are left out. Its PAW file is pslibrary's, regenerated with an added f projector that was set by agreement with VASP."], "values": {"band_gap_eV": 4.92, "gap_type": "indirect", "valence_top_at": "zone-boundary point k = (0.5, 0, 0)", "conduction_bottom_at": "zone-boundary point k = (0, 0.5, 0)", "least_direct_gap_eV": 5.01, "least_direct_gap_at": "Γ"}, "structure": {"cell": {"a": 8.9, "b": 9.294, "c": 12.024, "alpha": 67.93, "beta": 70.09, "gamma": 64.89}, "sites": [["Dy", "2i", 0.1592, 0.2007, 0.0062], ["H", "2i", 0.0378, 0.7486, 0.497], ["H", "2i", 0.102, 0.9365, 0.7804], ["H", "2i", 0.0897, 0.8651, 0.6076], ["H", "2i", 0.1259, 0.3953, 0.3154], ["H", "2i", 0.1711, 0.5396, 0.6961], ["H", "2i", 0.1829, 0.0802, 0.4356], ["H", "2i", 0.2461, 0.7401, 0.3064], ["H", "2i", 0.2934, 0.5915, 0.2297], ["H", "2i", 0.3038, 0.2514, 0.6019], ["H", "2i", 0.3304, 0.8381, 0.9968], ["H", "2i", 0.3846, 0.428, 0.7056], ["H", "2i", 0.3691, 0.9558, 0.703], ["H", "2i", 0.4161, 0.6582, 0.8947], ["H", "2i", 0.3975, 0.4695, 0.4346], ["H", "2i", 0.4202, 0.1844, 0.3163], ["C", "2i", 0.0202, 0.6394, 0.4987], ["C", "2i", 0.0713, 0.4416, 0.3962], ["C", "2i", 0.0931, 0.5829, 0.3936], ["C", "2i", 0.1902, 0.6749, 0.2813], ["C", "2i", 0.2224, 0.8375, 0.5603], ["C", "2i", 0.2858, 0.5494, 0.7029], ["C", "2i", 0.2744, 0.9591, 0.4643], ["C", "2i", 0.3397, 0.6812, 0.598], ["C", "2i", 0.4448, 0.9294, 0.405], ["C", "2i", 0.4373, 0.2263, 0.5572], ["C", "2i", 0.51, 0.6514, 0.5378], ["C", "2i", 0.5004, 0.9377, 0.6977], ["P", "2i", 0.057, 0.8285, 0.1772], ["P", "2i", 0.2411, 0.5821, 0.8505], ["P", "2i", 0.4876, 0.0654, 0.1552], ["O", "2i", 0.0149, 0.2565, 0.8662], ["O", "2i", 0.0888, 0.0557, 0.744], ["O", "2i", 0.1012, 0.7488, 0.8579], ["O", "2i", 0.1578, 0.9318, 0.0739], ["O", "2i", 0.1912, 0.4409, 0.9481], ["O", "2i", 0.3036, 0.1156, 0.1525], ["O", "2i", 0.3956, 0.0945, 0.8776], ["O", "2i", 0.4149, 0.5795, 0.8578], ["O", "2i", 0.4399, 0.7915, 0.9399]], "relaxed_in": "r²SCAN+rVV10", "starting_structure": "a measured one from the Crystallography Open Database"}, "ground_state": {"method": "r²SCAN+rVV10", "program": "our DFT code", "energy_above_hull_meV_per_atom": 86, "band_gap_eV": 4.15, "magnetic_order_without_4f_moments": "none"}, "run_times": {"this_property": ["Our DFT code, HSE06 single point with band energies (80 atoms, 8 k-points, bands at 5 k-points): 6.3 min on 32 vCPUs (AMD EPYC)."]}}